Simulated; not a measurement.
{"formula": "MoMnFeAl", "space_group": "P4mm", "property": "a calculation that gave no result", "of": {"calculation": "magnetocrystalline anisotropy", "settings": {"functional": "r2SCAN", "self-consistent": false}}, "method": {"name": "magnetocrystalline anisotropy, for the crystal as relaxed in r²SCAN", "program": "dft"}, "notes": ["The remaining notes are on the crystal's structure and ground state.", "r²SCAN puts the magnetic metals Cr, Fe and Co too low in energy beside many of their compounds, so one that has been made can seem unstable, most of all where that element is among its competing phases.", "r²SCAN can give a metal moments that are too large, or that the real one lacks, and can choose the wrong order."], "caution": "The crystal's structure or ground state is in some doubt; see the notes after the results.", "structure": {"cell": {"a": 3.03, "c": 6.005}, "sites": [["Mo", "1a", 0, 0, 0], ["Mn", "1b", 0.5, 0.5, 0.2621], ["Fe", "1b", 0.5, 0.5, 0.7619], ["Al", "1a", 0, 0, 0.5229]], "relaxed_in": "r²SCAN", "starting_structure": "a calculated one from the Alexandria database"}, "ground_state": {"method": "r²SCAN", "program": "dft", "energy_above_hull_meV_per_atom": 171, "magnetic_order": "antiferromagnetic"}, "notes_on_the_results": {"notes": ["The anisotropy is not settled, since spin–orbit coupling cants the spins or mixes the levels too strongly for second variation to hold. Second variation gives K = 501.20 MJ/m³, which isn't given as a value. Spin–orbit coupling is added to the collinear state by second variation. In r²SCAN the spin moments within atomic spheres are Mo ±0.12, Mn ±3.32, Fe ±2.39, Al ±0.03 μB. The magnetic atoms are taken to be those of Mn and Fe. The finest k-mesh has 1,728 points, with 126 empty bands and a smearing of 0.1 eV.", "The remaining notes are on the crystal's structure and ground state.", "In its magnetic order, a distortion shifts atoms by up to 0.03 Å, which is averaged out in the structure that is given."]}, "run_times": {"this_calculation": ["r²SCAN single point with force-theorem magnetic anisotropy, 2 runs (16 atoms, 216 k-points, spin-polarised): 3.0 min and 16 min (1,728-point k-mesh for the non-self-consistent bands) on 16 vCPUs (Intel Xeon).", "pymatgen, Ewald sums of magnetic dipoles: 1 s on 4 vCPUs (AMD EPYC).", "Together these used 4.9 vCPU-hours."]}}